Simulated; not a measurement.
{"material": "amorphous Sc₀.₈Mg₀.₂O₁.₄ on GaN", "family": "amorphous insulators on GaN and silicon carbide", "design": {"channel": "GaN", "host": "Sc", "guest": "Mg", "share": 0.2, "nitrogen": 0}, "what": "one cell of amorphous Sc₀.₈Mg₀.₂O₁.₄", "formula": "Mg9Sc36O63", "method": "Quenched from the melt with the learned potential PET-MAD, which also gave the vibrations, and relaxed with its cell in r²SCAN (our DFT code). The gap with vibrations is from one snapshot, so its difference from the gap at rest is noisy. A gap is at Γ. It passes over one filled level for every 20 anions, and up to as many empty ones that are spread over fewer than ten atoms. Our DFT code is version 0.2.0, and VASP is version 6.6.1, in our patched build r10. PET-MAD gives forces in two ways, as the gradient of its energy and by a quicker direct prediction, which needn't agree with it. This cell was quenched with the gradient, and the glasses in the method's own check against measurements with the direct forces. The optical permittivity is from r²SCAN in VASP.", "check_against_measurements": {"summary": "Barriers for holes were compared with 18 photoemission values from three groups, mostly of simple oxides on GaN. A change of insulator within one group's values was 0.63 eV off, against 1.03 eV for predicting no change, but among the metal oxides alone it was hardly better than predicting no change. Barriers for electrons failed the same check (1.6 eV off, no better than no change), and oxynitrides, the interface's own dipole and the other properties are unchecked.", "properties": {"barrier for holes": {"bar": "missed, with an error in a change of 0.63 eV, where 0.5 was allowed and predicting no change gives 1.03", "least_change_taken_as_resolved": "0.65 eV"}}, "failed": {"barrier for electrons": "an error in a change of 1.63 eV, against a bar of 0.50 and 1.60 for predicting no change"}}, "known_limit": "Against 12 measured cases on GaN and SiC, ten of this method's conduction edges were within about 0.8 eV, as often high as low. MgO's was about 3 eV too low, and that of an oxide of Al and Ti 1.5 eV too high. So a change in the barrier for electrons between insulators was no better than predicting none.", "caveats": ["By our own rule, a cell is partly crystallised if its cations' strongest Bragg peak is over half a perfect crystal's. Glassy ones have 0.15 to 0.4 of it, and some lie between.", "The hybrid's gaps of these glasses can miss those of real films by about 2 eV either way. Silica's is 9.9 eV against a measured 8.9 (Afanas'ev and Stesmans, 2000), and MgO's barriers on GaN are 2.3 eV for holes and 0.1 for electrons, against a measured 1.2 and 2.8 (Supardan and colleagues, 2019)."], "quench_ps": 13.8, "partly_crystallised": false, "density_g_cm3": 3.63, "optical_permittivity_zz": 4.038, "gap_ev": {"r2scan": 4.338, "hse06": 5.575, "dielectric_dependent_pbe0": 6.316, "dielectric_dependent_pbe0_with_vibrations": 6.043}, "cations": {"Mg": {"anions_around": 5.111, "median_bond_angstrom": 2.087}, "Sc": {"anions_around": 5.861, "median_bond_angstrom": 2.11}}, "largest_force_left_ev_angstrom": 0.052, "structure_from_learned_potential": {"lattice_angstrom": [[10.924, 0.0, 0.0], [0.0, 10.924, 0.0], [0.0, 0.0, 10.924]], "sites_fractional": [["Sc", 0.07, 0.9515, 0.7451], ["O", 0.6224, 0.9134, 0.7031], ["O", 0.805, 0.2258, 0.8905], ["Sc", 0.8011, 0.2613, 0.0686], ["Sc", 0.3422, 0.6419, 0.6227], ["Sc", 0.3645, 0.7558, 0.3403], ["O", 0.3902, 0.9615, 0.953], ["Sc", 0.9232, 0.5117, 0.1439], ["Sc", 0.6366, 0.4716, 0.1107], ["O", 0.9208, 0.595, 0.784], ["Mg", 0.6377, 0.616, 0.3332], ["O", 0.4, 0.8167, 0.6325], ["Sc", 0.6735, 0.8896, 0.8849], ["Sc", 0.9858, 0.0079, 0.084], ["Sc", 0.9173, 0.7469, 0.8871], ["Sc", 0.6051, 0.7906, 0.5591], ["Sc", 0.2957, 0.1782, 0.7131], ["Sc", 0.2827, 0.0392, 0.2362], ["Sc", 0.4626, 0.1312, 0.9942], ["O", 0.9536, 0.0958, 0.6628], ["O", 0.6999, 0.1814, 0.6403], ["O", 0.8273, 0.363, 0.2336], ["O", 0.6032, 0.4328, 0.298], ["Sc", 0.1694, 0.2924, 0.9962], ["O", 0.1811, 0.2397, 0.5747], ["O", 0.4786, 0.0897, 0.1719], ["Mg", 0.8572, 0.2811, 0.6054], ["O", 0.1493, 0.9389, 0.1274], ["O", 0.5227, 0.3529, 0.5097], ["O", 0.2525, 0.914, 0.3689], ["O", 0.9741, 0.9741, 0.3951], ["O", 0.2258, 0.5496, 0.7501], ["O", 0.7962, 0.4485, 0.0147], ["O", 0.2075, 0.3094, 0.8138], ["Sc", 0.7807, 0.0067, 0.6597], ["O", 0.6076, 0.283, 0.0882], ["O", 0.8506, 0.9046, 0.8039], ["O", 0.2395, 0.6383, 0.2519], ["O", 0.3662, 0.3759, 0.2497], ["Sc", 0.3437, 0.5441, 0.134], ["O", 0.2743, 0.1573, 0.0563], ["Sc", 0.736, 0.3408, 0.3882], ["O", 0.9078, 0.8539, 0.0529], ["Sc", 0.1257, 0.564, 0.3927], ["Sc", 0.1083, 0.8364, 0.4606], ["Sc", 0.0595, 0.1094, 0.4957], ["O", 0.0476, 0.0695, 0.9211], ["Sc", 0.369, 0.4341, 0.8531], ["O", 0.7385, 0.6888, 0.4563], ["Mg", 0.3581, 0.9719, 0.5051], ["O", 0.0029, 0.3063, 0.0677], ["O", 0.5001, 0.5247, 0.9936], ["Mg", 0.2627, 0.2769, 0.4095], ["O", 0.2665, 0.4532, 0.4793], ["O", 0.3908, 0.1444, 0.3858], ["Sc", 0.609, 0.4846, 0.6179], ["O", 0.4944, 0.6188, 0.4942], ["O", 0.0169, 0.7267, 0.3215], ["O", 0.7505, 0.898, 0.2677], ["O", 0.0971, 0.797, 0.8423], ["O", 0.1534, 0.9714, 0.5787], ["O", 0.7586, 0.6109, 0.1951], ["Sc", 0.8122, 0.061, 0.3528], ["O", 0.9565, 0.7763, 0.5654], ["O", 0.4623, 0.538, 0.7338], ["O", 0.9003, 0.2211, 0.4336], ["O", 0.4806, 0.6294, 0.2401], ["O", 0.7749, 0.436, 0.5404], ["Sc", 0.6038, 0.6144, 0.8474], ["Sc", 0.7609, 0.7783, 0.1219], ["Sc", 0.5059, 0.2468, 0.2577], ["Sc", 0.5622, 0.944, 0.2483], ["O", 0.7382, 0.7127, 0.9419], ["O", 0.5158, 0.7781, 0.8636], ["Mg", 0.5441, 0.171, 0.5207], ["Sc", 0.8612, 0.8092, 0.4053], ["O", 0.0222, 0.6321, 0.0369], ["Mg", 0.9636, 0.1895, 0.8208], ["O", 0.2441, 0.0245, 0.7867], ["Mg", 0.2166, 0.0027, 0.9648], ["O", 0.507, 0.8718, 0.413], ["O", 0.6711, 0.422, 0.7845], ["O", 0.6014, 0.0671, 0.8892], ["Mg", 0.1175, 0.7506, 0.1606], ["Sc", 0.6396, 0.2363, 0.8074], ["O", 0.1408, 0.1725, 0.3228], ["Sc", 0.4388, 0.9351, 0.7638], ["O", 0.0234, 0.5158, 0.5412], ["O", 0.6516, 0.1696, 0.3612], ["Sc", 0.875, 0.6122, 0.6053], ["O", 0.2843, 0.6975, 0.0194], ["O", 0.4329, 0.0801, 0.6324], ["O", 0.4451, 0.2601, 0.841], ["O", 0.0513, 0.4489, 0.2694], ["Sc", 0.4341, 0.8048, 0.031], ["O", 0.8777, 0.1235, 0.1827], ["O", 0.6804, 0.6515, 0.6796], ["O", 0.3955, 0.8739, 0.1979], ["Sc", 0.1227, 0.4122, 0.6554], ["Sc", 0.4321, 0.4727, 0.3967], ["Mg", 0.8469, 0.4369, 0.8405], ["O", 0.6093, 0.8702, 0.0771], ["O", 0.2484, 0.4576, 0.9978], ["O", 0.9645, 0.3451, 0.7328], ["Sc", 0.9976, 0.2751, 0.2619], ["O", 0.7502, 0.9429, 0.498], ["O", 0.2318, 0.7003, 0.4861], ["Sc", 0.1597, 0.6315, 0.9072]]}, "structure_after_r2scan": {"lattice_angstrom": [[10.901, -0.024, 0.035], [-0.024, 10.808, 0.137], [0.035, 0.137, 11.049]], "sites_fractional": [["Sc", 0.04, 0.9134, 0.7076], ["O", 0.6284, 0.9066, 0.6974], ["O", 0.8083, 0.2189, 0.8917], ["Sc", 0.8107, 0.2635, 0.0677], ["Sc", 0.3477, 0.6396, 0.6219], ["Sc", 0.369, 0.7533, 0.3348], ["O", 0.3616, 0.9633, 0.922], ["Sc", 0.9276, 0.5124, 0.1438], ["Sc", 0.6452, 0.4707, 0.117], ["O", 0.9231, 0.5915, 0.7878], ["Mg", 0.6434, 0.6174, 0.3341], ["O", 0.4079, 0.8157, 0.6293], ["Sc", 0.6809, 0.8866, 0.8823], ["Sc", 0.982, 0.0034, 0.1269], ["Sc", 0.9228, 0.7411, 0.8977], ["Sc", 0.61, 0.7865, 0.5543], ["Sc", 0.2438, 0.1466, 0.6936], ["Sc", 0.2809, 0.0412, 0.2246], ["Sc", 0.4515, 0.1249, 0.9876], ["O", 0.9435, 0.0925, 0.6439], ["O", 0.694, 0.1821, 0.6428], ["O", 0.8258, 0.371, 0.2367], ["O", 0.6062, 0.433, 0.305], ["Sc", 0.1543, 0.2793, 0.9881], ["O", 0.1635, 0.2447, 0.5603], ["O", 0.4726, 0.093, 0.1704], ["Mg", 0.865, 0.2758, 0.6117], ["O", 0.152, 0.9302, 0.1294], ["O", 0.526, 0.3589, 0.5185], ["O", 0.261, 0.9176, 0.362], ["O", 0.9768, 0.9766, 0.3758], ["O", 0.2286, 0.5485, 0.7494], ["O", 0.798, 0.4527, 0.0129], ["O", 0.2267, 0.2975, 0.8023], ["Sc", 0.7748, 0.0101, 0.6521], ["O", 0.6225, 0.2827, 0.1021], ["O", 0.8595, 0.9053, 0.7957], ["O", 0.2448, 0.6326, 0.2516], ["O", 0.3694, 0.3746, 0.2549], ["Sc", 0.3485, 0.5356, 0.1329], ["O", 0.2718, 0.1532, 0.0507], ["Sc", 0.7413, 0.3443, 0.3948], ["O", 0.9002, 0.8677, 0.0449], ["Sc", 0.1308, 0.5648, 0.3978], ["Sc", 0.1179, 0.8412, 0.4474], ["Sc", 0.0538, 0.1119, 0.4824], ["O", 0.0334, 0.1172, 0.9923], ["Sc", 0.3692, 0.4241, 0.853], ["O", 0.7478, 0.6864, 0.4565], ["Mg", 0.3632, 0.9744, 0.4975], ["O", 0.0035, 0.3409, 0.0784], ["O", 0.5054, 0.5263, 0.0023], ["Mg", 0.2638, 0.2789, 0.401], ["O", 0.2711, 0.4554, 0.4813], ["O", 0.3957, 0.1476, 0.3954], ["Sc", 0.6145, 0.4851, 0.6224], ["O", 0.5023, 0.6189, 0.4973], ["O", 0.0252, 0.7318, 0.3233], ["O", 0.7528, 0.9008, 0.2631], ["O", 0.0965, 0.7893, 0.8353], ["O", 0.1631, 0.9809, 0.5703], ["O", 0.7622, 0.6156, 0.1962], ["Sc", 0.8038, 0.0664, 0.3555], ["O", 0.9676, 0.7909, 0.5686], ["O", 0.4673, 0.5375, 0.7382], ["O", 0.8997, 0.2235, 0.4324], ["O", 0.4828, 0.6267, 0.2464], ["O", 0.7832, 0.4363, 0.5477], ["Sc", 0.6091, 0.6067, 0.8514], ["Sc", 0.7581, 0.7828, 0.1188], ["Sc", 0.5131, 0.2474, 0.259], ["Sc", 0.5596, 0.9424, 0.2383], ["O", 0.7405, 0.7125, 0.9434], ["O", 0.5207, 0.7779, 0.8647], ["Mg", 0.5329, 0.1786, 0.5292], ["Sc", 0.8668, 0.8112, 0.4001], ["O", 0.0248, 0.6401, 0.0369], ["Mg", 0.9686, 0.1531, 0.8242], ["O", 0.132, 0.0491, 0.797], ["Mg", 0.1857, 0.0026, 0.9609], ["O", 0.5115, 0.869, 0.4043], ["O", 0.6789, 0.4221, 0.7868], ["O", 0.5908, 0.0545, 0.8788], ["Mg", 0.1311, 0.7432, 0.1567], ["Sc", 0.6434, 0.2346, 0.8138], ["O", 0.1425, 0.1733, 0.3123], ["Sc", 0.4562, 0.9321, 0.7576], ["O", 0.0285, 0.5225, 0.5494], ["O", 0.6503, 0.1741, 0.3706], ["Sc", 0.8783, 0.6129, 0.6111], ["O", 0.2842, 0.694, 0.0201], ["O", 0.4115, 0.08, 0.6422], ["O", 0.4678, 0.2699, 0.8733], ["O", 0.0479, 0.4569, 0.2814], ["Sc", 0.4254, 0.8122, 0.0179], ["O", 0.8732, 0.1358, 0.1947], ["O", 0.6856, 0.6535, 0.6802], ["O", 0.3955, 0.8712, 0.1874], ["Sc", 0.127, 0.4109, 0.6584], ["Sc", 0.4383, 0.4738, 0.3998], ["Mg", 0.855, 0.4266, 0.843], ["O", 0.6058, 0.8744, 0.0703], ["O", 0.2472, 0.4501, 0.9947], ["O", 0.9762, 0.3301, 0.7425], ["Sc", 0.9967, 0.2837, 0.2621], ["O", 0.7538, 0.9396, 0.4941], ["O", 0.2396, 0.7047, 0.4825], ["Sc", 0.1641, 0.6248, 0.9065]]}, "run_times": ["r²SCAN and HSE06 on the channel's crystal in our DFT code (4 atoms): 11 s on 16 vCPUs (Intel Xeon).", "melt and quench of the insulator on the channel with PET-MAD, 10 runs (297 atoms): 1,255 to 1,666 s each on 16 vCPUs (AMD EPYC, Intel Xeon).", "r²SCAN relaxation of the stack in our DFT code, 10 runs (387 atoms): 431 to 1,606 s each on 16 vCPUs (Intel Xeon).", "melt, quench and vibrations of the glass with PET-MAD, on its energy's gradient, 6 runs (108 atoms): 2,770 to 3,437 s each on 4 vCPUs (AMD EPYC).", "r²SCAN relaxation of the glass in our DFT code, 6 runs (108 atoms): 99 to 221 s each on 16 vCPUs (AMD EPYC, Intel Xeon).", "levels of the glass in our DFT code, once with HSE06 and twice with dielectric-dependent PBE0, 6 runs (108 atoms): 236 to 612 s each on 16 vCPUs (AMD EPYC, Intel Xeon)."]}